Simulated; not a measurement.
{"formula": "Cs2CdSnTe4", "space_group": "I-42m", "property": "spin–orbit splittings at the band edges", "method": {"name": "r²SCAN with spin–orbit coupling", "program": "dft", "known_error": "In our tests on 11 semiconductors with no atom heavier than tellurium, r²SCAN's split-off energies were typically 5% under the measured ones (in Carrier and Wei, arXiv:cond-mat/0403409), while its gaps are usually too narrow, and its spin splittings have had only one test against measurement (Sakano et al., arXiv:1205.3005)."}, "notes": ["The bands, and so the gap, were made self-consistent with spin–orbit coupling, with no atom moved.", "Coordinates of k are in the reciprocal axes of the conventional cell.", "The remaining notes are on the crystal's structure and ground state.", "Without spin–orbit coupling, a narrow gap in r²SCAN+rVV10 of a compound of Sb, Te, Hg or Tl can be too wide as well as too narrow.", "With spin–orbit coupling a gap in r²SCAN+rVV10 is usually too narrow, so it needn't be nearer the real one than the gap without."], "caution": "Some of these results are doubtful; see the notes after them.", "values": {"r²SCAN_gap_without_the_coupling_eV": 1.18, "r²SCAN_gap_with_the_coupling_eV": 0.93, "valence_top_at": "Γ", "conduction_bottom_at": "zone-boundary point k = (1, 0, 0)", "valence_spin_splitting_meV": 0, "valence_spin_splitting_coefficient_α_eV_Å": "under 0.05", "conduction_spin_splitting_meV": 0, "conduction_spin_splitting_coefficient_α_eV_Å": 0.09}, "structure": {"cell": {"a": 9.097, "c": 7.504}, "sites": [["Cs", "4c", 0, 0.5, 0], ["Cd", "2a", 0, 0, 0], ["Sn", "2b", 0, 0, 0.5], ["Te", "8i", 0.165, 0.165, 0.2607]], "relaxed_in": "r²SCAN+rVV10", "starting_structure": "a calculated one, made by putting other elements into a structure from the Materials Project or the Crystallography Open Database and relaxing it with the learned potential PET-OMat"}, "ground_state": {"method": "r²SCAN+rVV10", "program": "dft", "energy_above_hull_meV_per_atom": 0, "magnetic_order": "none"}, "notes_on_the_results": {"notes": ["Without the coupling, the valence edge at Γ has three levels within 431 meV. With it, the second pair of levels there lies 253 meV lower than the first, and the third 855 meV lower. The closest fit to one threefold level has a split-off energy of 620 meV. That doesn't count as a value, since levels so far apart may be unrelated, and fit by chance.", "Without the coupling, the conduction edge isn't a threefold level that lies clear of the other bands, so it gets no split-off energy.", "Spins at the valence edge: the band's two branches lie within 1 meV of each other. Near Γ they have no splitting that is linear in k, or one with a coefficient under 0.05 eV Å. The fit gives about 0.030, which is too small to be resolved here.", "Spins at the conduction edge: the band's two branches lie within 1 meV of each other. Near the zone-boundary point k = (1, 0, 0) they part by 2αk, with a linear coefficient α of 0.09 eV Å across [0 0 1] and next to nothing along it. The spins turn the opposite way to k as k goes round the point, in Dresselhaus's pattern. Their component along any one axis makes up at most 50% of their squared length, with each direction of k weighted by its splitting squared. Rashba's pattern makes up 0% of the spins' squared length, with the same weights."]}, "run_times": {"this_property": ["r²SCAN single point, 2 runs (8 atoms): 7 s (3×3×3 k-mesh) and 10 s (5×5×5 k-mesh) on 4 vCPUs (Intel Xeon 6975P-C).", "r²SCAN single point with band energies, 2 runs (8 atoms, 3×3×3 k-mesh): 6 s (bands at 6 k-points) and 19 s (bands at 37 k-points) on 4 vCPUs (Intel Xeon 6975P-C).", "r²SCAN+SOC single point with band energies (8 atoms, 3×3×3 k-mesh, with a search for the band edges over many further k-points): 40 s on 16 vCPUs (Intel Xeon).", "Together these used 13 vCPU-minutes."]}}